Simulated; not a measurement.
{"film": "Ru", "face": "Ru(10-15)", "precursor": "Ru(dmbd)(CO)3", "co_reactants": ["O3"], "abbreviations": {"dmbd": "2,3-dimethylbutadiene, C6H10"}, "about": "A calculated cycle of thermal atomic layer deposition (ALD), in growth on one face of the film itself, so it says nothing of nucleation on another material. Its values are calculated, and use a measurement only where they say so. The precursor and the process may never have been tried, and volatility wasn't calculated. * marks an adsorbed species, (g) a gas and (s) a solid. Formulas show which atoms are joined, and no multiple bonds.", "caveat": "In rev-vdW-DF2's tests of this slab with Cl, CO and an adatom, a finer k-mesh than the energies' moved an energy of adsorption by up to 0.01 eV (0.6%), a wider cell (where the site was the same) by 0.01 eV (0.6%), and more held layers by 0.13 eV (7.0%), where the percentages are of those energies' mean size.", "series": ["Thermal ALD on Ru(10-15) with O3, in which the metal's precursor changes", "Thermal ALD on Ru(10-15) from Ru(dmbd)(CO)3, in which the co-reactant changes", "Thermal ALD from Ru(dmbd)(CO)3 and O3, in which the film or its face changes"], "conditions": "Ru(dmbd)(CO)3 at 10 Pa for 2 s, then O3 at 100 Pa for 10 s, each followed by 5 s in vacuum.", "method": {"slab": "The slab was cut from the crystal at rev-vdW-DF2's lattice (a = 2.711, c = 4.276 Å), and is 7.2 Å thick, with its lowest 50% of atoms held. It has narrow (0001) terraces, between steps of both close-packed sorts.", "dft": "Plane-wave PAW DFT in our DFT code. Each adsorbed fragment and each step was calculated alone on a slab about 11 to 14 Å wide. Learned potentials proposed poses and paths, and rev-vdW-DF2 gave the structures and the adsorbates' harmonic vibrations. r²SCAN+rVV10, optB88-vdW and RPBE are single points on those. optB88-vdW is close kin to rev-vdW-DF2, so their agreement shows little. RPBE has no dispersion, and can leave a molecule unbound on those structures, which acts as a false barrier to its landing, so its kinetics means little for bulky precursors.", "network": "The steps were listed by rule: the loss of each ligand, the scissions of small fragments, chosen transfers of H and of ligands, and the ways to volatile products. A step outside that list may be faster. A metal complex or silane that any of our cycles doses is taken only in the pose in which it lands, even where a step makes it on the face. Some have a form that is lower by 0.2 to about 2 eV, so such a step can be far too slow. A larger ligand breaks down only by the one or two routes that a rough search with the learned potential PET-MAD found easiest, and takes H in one order. That choice matters: for one Ru precursor, adding other cycles' carbon fragments cut the growth 7 to 600 times, and the precursor's own deposition thousands of times.", "rates": "Harmonic transition-state theory, on the adsorbates' own modes less a saddle's lowest, with those under 50 cm⁻¹ raised to that, and ideal gases with their full entropy. There's no tunnelling, and equivalent paths count once. Diffusion and a molecule's landing in its adsorbed state are assumed to have no barrier. An atom joins or leaves a solid, with no barrier, as a bare adatom. On a flat face a lone one usually lies well above the solid, so the last ligand may leave more easily at a real step or island. A metal atom can also do so with one of the face's O, as at a kink, and in a further run with one halogen. Either can give etching, which may or may not be real. Where DFT's layers of a compound film's own elements, or of Al or Zn, gather into islands, atoms also pass straight between those and the solids, which can speed etching as well as growth, though a step's values are a lone adatom's. Other atoms first have to leave theirs.", "simulation": "Our own mean-field rate equations, with 15 sites a nm² and nothing fitted to measurements, ran from the clean face for up to 100 cycles. Residues can go on building up for thousands, so even a growth that isn't marked as still changing may later fall, or stop. By-products never return, one with a metal, Si or B but no C or H leaves no faster than its vapour pressure in that functional allows (where it isn't also a reactant, and the calculated solids and 100 Pa of O2 can make it up; RPBE's is often many powers of ten above the others', and can give false etching), and the face keeps its structure. In a cycle, residues stay on top and block the face, and a solid that their chemical potentials favour is only noted. The precursor was also run by itself, on the steps that all its cycles on this face share, and once more with its metal's carbides, nitrides, oxides and phosphides free to grow and one atomic layer of the film within reach. Any carbon of its own can also become graphite, with no barrier, in a third such run, and in no other. In those three its own O, and its N except on a nitride, are crowded as its other fragments are. No other solid has a surface of its own, so the model can miss the growth of an oxide that ends a real window. The cycles ended sooner only where they repeated exactly, or were very slow to integrate. Any others are marked as still changing if their deposit varied by over 5% plus 0.005 atoms a nm² in the last 30, unless they swing. A swing's mean can depend on the time steps. Bare foreign adatoms that are under 1e-20 a site name no solid, unless the face also holds islands of them, or bare carbon chains.", "crowding": "A fragment's binding weakens as in DFT's layers of it, or of one with the same two or more atoms other than H, and steeply beyond the densest, which a small cell can make too sharp for a large ligand. Any other, and NH3, is raised by the layer's spreading pressure times its van der Waals footprint, and if it's volatile by at most its binding. Any attraction in DFT's layers is left out, unless single atoms gather into islands. A gas with a calculated vapour pressure counts as volatile above 1e-4 Pa, a sharp switch that can itself start or stop the growth. Only this cycle's own layers lend their curves, so another cycle on this face may crowd the same fragment differently. A molecule that may lie on top of the layer takes almost no room, so one that evaporates slowly can pile up past a layer. A metal complex's saddle is raised as its reactants are, and any other by the mean of its two sides. There are no hydrogen bonds between unlike species, so NH3 and H2O are hindered too much. In 5678 of our rev-vdW-DF2 calculations of a fragment or a saddle in a layer of another, made after this rule was chosen, the mean rise was 0.52 eV, and 0.80 eV by this rule, whose mean error was 0.50 eV (77% of the rises' mean size). 40% of those layers were of O, CO, Cl or F, and 75% on pure metals. A full layer can jam, since a step's products need their whole size in it, which can give a false lack of growth. Growth can be very sensitive to those sizes: making one residue 7% smaller cut one cycle's a hundredfold, and giving fragments that differ only in H their own sizes, in place of one, moved some onsets by over 200 K, in several functionals alike. The model also assumes that H crowds only H, that bare metal atoms crowd only each other, that a co-reactant's own O, N, halogen, Si, B, Al or Zn species crowd only each other (but for O beside a halide or oxide precursor), and that all the rest crowd each other. In DFT's layers those groups do crowd each other. The assumption stands in for a real layer's defects and for reactions on top of it, so the groups' amounts can add up to more than a real face holds. One further run has a single group. Where a layer was calculated in two cells, and its lone fragment binds more strongly in the wider one than in the narrower, that gain is left out, as is any smaller repulsion. Here an adsorbed metal atom with two or more O and nothing else is crowded as those O are, since by its footprint it would take the place of a layer of O. DFT's few cells of such oxides among O crowd them less than that, so their escape may be underestimated."}, "checks_against_measurements": ["This model missed our pass mark against published processes (70% of each outcome right, and temperatures within 50 K, better than guessing their median and 75% in order). So did an earlier version, whose cases guided its changes. It ran at its own doses, on flat faces, and is fitted to no case, but wasn't built blind to any. Growth counted, self-limited or not, at any temperature that the paper tried, unless one foreign solid stayed favoured. The figures are rev-vdW-DF2's. Its new cases are too few for a pass. Of 6 processes that grew the metal, it grew it in 3, but all of those are just old cases with one more dose. In 6 that grew an oxide or a nitride, it grew no metal, but nothing else either. For 7 precursors, its temperatures of decomposition were a mean 219 K from the published ones (42% of the absolute temperature; +162 K with its sign), or 120 K (23%; +40 K) if their carbon can become graphite, against 85 K for guessing their median. Many of the published ones are only upper bounds, and one is disputed. On the old cases, which are no test of the changes, it grew the metal in 19 of the 24 that did (RPBE in 4, and rev-vdW-DF2 in 2 if every adsorbate crowds every other), and wrongly in 3 of the 11 that didn't. It was off by 78 K (16%; +58 K) in 18 lowest reported temperatures of growth, against 47 K for guessing, and by 267 K (50%; +255 K) in 8 of decomposition, or 126 K (24%; +37 K) with graphite, against 86 K. Temperatures outside 50 to 650 °C count as those ends, and without graphite 9 of the 15 precursors didn't decompose below 650 °C. Most of the processes that grew the metal burn the ligands of Ru, Rh or Ir, and none confirms the model's growth from a chloride, or of a silicide or an aluminide.", "Against the tabulated enthalpies of 26 whole reactions of 12 precursors (halides, carbonyls and RuO₄), for each molecule of precursor, the mean absolute error was 1.57 eV (47% of the mean size) in rev-vdW-DF2, 1.59 (47%) in r²SCAN+rVV10, 1.94 (57%) in optB88-vdW and 1.76 (52%) in RPBE. Every one was too far uphill in every method, so the methods' spread doesn't show this error. VASP repeated three of them in all but RPBE, and was a further 0.05 to 0.36 eV uphill (2% to 13% of the error). In rev-vdW-DF2, 93 differences between them of over 0.3 eV (5.1 on average) were 15% off, and 95% had the right sign. So rev-vdW-DF2 missed our pass mark (0.5 eV and 15%). For 3 that burn two precursors' ligands, the mean absolute error was 5.53 eV (8.9% of the mean size) in rev-vdW-DF2, 4.46 (7.1%) in r²SCAN+rVV10, 5.67 (9.1%) in optB88-vdW and 4.88 (7.8%) in RPBE. So rev-vdW-DF2 missed our pass mark (the same).", "Against 15 barriers of small molecules on Ru, Rh, Ir and NiAl, derived from measurements (three are those of functionals that match molecular beams, one of them RPBE), the mean absolute error was 0.41 eV (46% of the mean size) in rev-vdW-DF2, 0.50 (55%) in r²SCAN+rVV10, 0.35 (39%) in optB88-vdW and 0.16 (18%) in RPBE. On average rev-vdW-DF2 put the 7 from the gas 0.56 eV (77%) too low, the 5 splittings on the surface 0.29 eV (31%) too low and the 3 recombinations 0.28 eV (22%) too high. In rev-vdW-DF2, 29 differences between them of over 0.2 eV (0.87 on average) were 58% off, and 86% had the right sign. So rev-vdW-DF2 missed our pass mark (0.2 eV and 25%, with differences under 50% off and 85% right in sign). RPBE met it. Trends between faces are barely tested. No measured case had a halogen, a precursor or a large ligand, or was on Mo or a silicide.", "Against 9 binding energies of H, O and small molecules on Ru, Rh and Ir, derived from measurements, the mean absolute error was 0.33 eV (29% of the mean size) in rev-vdW-DF2, 0.49 (43%) in r²SCAN+rVV10, 0.33 (29%) in optB88-vdW and 0.29 (25%) in RPBE. In rev-vdW-DF2, all of them were too strong. RPBE's error is mostly that of NH₃ and two alkanes, which it binds too weakly or not at all. In rev-vdW-DF2, 7 differences between them of over 0.2 eV (0.61 on average) were 25% off, and 100% had the right sign. So rev-vdW-DF2 missed our pass mark (0.2 eV and 25%, with differences under 50% off and 85% right in sign). Trends between faces are barely tested. No measured case had a halogen, a precursor or a large ligand, or was on Mo or a compound."], "this_network": {"fragments": 88, "steps": {"with a saddle": 159, "with no saddle on their lowest proposed path": 3, "with an estimated top": 2}, "layers": 11}, "how_steps_are_given": "Each functional's list is the reaction energy and the barrier (electronic, in eV), and log10 of the rate constant per second at 200, 300 and 400 °C. All are for the bare face, and count from reactants that lie apart, so crowding changes them. A rate is the constant times each reactant's coverage, and a landing's is for one site at its dose's pressure. The bonds and the prefactor are rev-vdW-DF2's, and the prefactor goes with the electronic barrier at 300 °C. The lists of fastest steps rank only scissions, chosen transfers and desorption, and not additions or most other reverse steps, which may be faster.", "cycle": {"simulation": "rev-vdW-DF2's at 300 °C", "outcome": "self-limited growth", "its last cycle's balance for each Ru atom, to two figures, without traces but with side reactions, which an endless supply of gas can make huge": "Ru(dmbd)(CO)3(g) + 3.2e+06 O3(g) → Ru(s) + 0.13 dmbd(g) + 4.9 CO2(g) + 3.3 CO(g) + 4.3 H2(g) + 4.8e+06 O2(g) + 0.086 H2O(g)", "route": "One closed route along that cycle's net flows, for one unit of Ru. Others run beside it, so its net reaction needn't be the balance.", "net": {"reaction": "Ru(dmbd)(CO)3(g) + 5 O3(g) → Ru(s) + 9 CO2(g) + 5 H2(g)", "electronic energy, and free energy at 200, 300 and 400 °C with each gas at 1 bar, in eV": {"rev-vdW-DF2": [-36.3, -41.54, -42.49, -43.44], "r²SCAN+rVV10": [-38.01, -43.25, -44.21, -45.16], "optB88-vdW": [-36.61, -41.86, -42.81, -43.76], "RPBE": [-36.84, -42.08, -43.03, -43.99]}, "agreement": "The functionals agree on the sign at 300 °C, where they differ by up to 1.72 eV, or 4% of its mean size.", "by_other_methods": {"about": "Enthalpy at 298 K, partly from measurement. The gases and the solid's free atoms are in each method, in Gaussians, with rev-vdW-DF2's vibrations. The atoms condense by their elements' measured enthalpies of sublimation (CRC Handbook, 2000), and a compound forms from its elements in rev-vdW-DF2. It has no spin–orbit coupling, whose lowering of a heavy atom would put deposition further downhill. No rate or simulation uses it. Against the tabulated enthalpies of 12 reductions of gaseous halides and oxides by H₂, the mean absolute error was 0.46 eV (20% of the mean size) in ωB97M-V, 0.55 (23%) in ωB97M(2) and 0.35 (15%) in CCSD(T). So ωB97M-V missed our pass mark (0.5 eV and 15%). On the 26 reactions by which the slabs' methods were checked, the mean absolute error was 0.72 eV (21% of the mean size) in ωB97M-V, 0.85 (25%) in ωB97M(2) and 0.32 (9.4%) in CCSD(T). On the 3 that burn ligands, the mean absolute error was 1.68 eV (2.7% of the mean size) in ωB97M-V, 1.68 (2.7%) in ωB97M(2) and 0.32 (2.1%) in CCSD(T) (on the 1 that gave a value). No scored case had Rh or Ir.", "enthalpy_at_25_°C_eV": {"CCSD(T)": -39.3, "ωB97M-V": -40.99, "ωB97M(2)": -40.16}}}, "doses": [{"dose": "Ru(dmbd)(CO)3", "sum": "Ru(dmbd)(CO)3(g) + 7 O* → Ru(s) + 5 CO2(g) + 5 H2(g) + 2 C2*", "steps": [{"step": "Ru(dmbd)(CO)3(g) → Ru(dmbd)(CO)3*", "rev-vdW-DF2": [-4.85, 0.0, 3.7, 3.7, 3.6], "r²SCAN+rVV10": [-5.6, 0.0, 3.7, 3.7, 3.6], "optB88-vdW": [-4.67, 0.0, 3.7, 3.7, 3.6], "RPBE": [-1.89, 0.0, 3.7, 3.7, 3.6]}, {"step": "Ru(dmbd)(CO)3* → Ru(dmbd)(CO)2* + CO*", "rev-vdW-DF2": [-1.1, 0.03, 12.4, 12.3, 12.3], "r²SCAN+rVV10": [-1.21, 0.0, 13.0, 12.9, 12.8], "optB88-vdW": [-1.04, 0.09, 11.7, 11.7, 11.8], "RPBE": [-1.01, 0.25, 10.0, 10.4, 10.6], "bonds_at_the_saddle": "Ru–O 2.57 Å", "log10_prefactor": 12.6}, {"step": "Ru(dmbd)(CO)2* → Ru(dmbd)(CO)* + CO*", "note": "Its lowest proposed path had no saddle. Any further barrier is the height of a pose on that path over the lowest one.", "rev-vdW-DF2": [-0.12, 0.0, 12.9, 12.9, 12.9], "r²SCAN+rVV10": [-0.16, 0.04, 12.4, 12.5, 12.6], "optB88-vdW": [-0.01, 0.0, 12.3, 12.3, 12.4], "RPBE": [0.04, 0.04, 11.8, 11.9, 12.0], "log10_prefactor": 12.9}, {"step": "Ru(dmbd)(CO)* → Ru(dmbd)* + CO*", "rev-vdW-DF2": [-0.14, 0.27, 10.6, 11.1, 11.5], "r²SCAN+rVV10": [-0.17, 0.29, 10.4, 11.0, 11.4], "optB88-vdW": [-0.08, 0.25, 10.8, 11.3, 11.7], "RPBE": [0.06, 0.16, 11.8, 12.1, 12.4], "bonds_at_the_saddle": "Ru–C 2.84 Å", "log10_prefactor": 13.5}, {"step": "Ru(dmbd)* + O* → RuO(dmbd)*", "rev-vdW-DF2": [0.42, 0.85, 3.8, 5.4, 6.6], "r²SCAN+rVV10": [0.49, 0.95, 2.8, 4.6, 5.8], "optB88-vdW": [0.47, 0.83, 4.1, 5.6, 6.7], "RPBE": [0.51, 0.87, 3.6, 5.3, 6.4], "bonds_at_the_saddle": "Ru–O 2.44 Å", "log10_prefactor": 12.9}, {"step": "RuO(dmbd)* → RuO* + dmbd*", "rev-vdW-DF2": [-0.59, 0.28, 10.0, 10.6, 11.0], "r²SCAN+rVV10": [-0.62, 0.29, 10.0, 10.5, 10.9], "optB88-vdW": [-0.66, 0.25, 10.4, 10.9, 11.2], "RPBE": [-0.75, 0.28, 10.0, 10.6, 11.0], "bonds_at_the_saddle": "Ru–C 3.59 Å", "log10_prefactor": 13.1}, {"step": "dmbd* → CH3C(CH2)C(CH2)CH2* + H*", "rev-vdW-DF2": [-0.21, 0.55, 8.1, 8.9, 9.5], "r²SCAN+rVV10": [-0.3, 0.54, 8.2, 9.0, 9.5], "optB88-vdW": [-0.1, 0.65, 7.1, 8.0, 8.7], "RPBE": [0.02, 0.72, 6.3, 7.4, 8.2], "bonds_at_the_saddle": "C–H 1.47 Å", "log10_prefactor": 13.7}, {"step": "CH3C(CH2)C(CH2)CH2* → CH3C(CH)C(CH2)CH2* + H*", "rev-vdW-DF2": [-0.15, 0.59, 7.8, 8.7, 9.3], "r²SCAN+rVV10": [-0.16, 0.67, 7.0, 8.0, 8.8], "optB88-vdW": [-0.08, 0.63, 7.3, 8.3, 9.0], "RPBE": [-0.06, 0.72, 6.4, 7.6, 8.4], "bonds_at_the_saddle": "C–H 1.62 Å", "log10_prefactor": 13.9}, {"step": "CH3C(CH)C(CH2)CH2* → CH3C(C)C(CH2)CH2* + H*", "rev-vdW-DF2": [-0.64, 0.16, 12.6, 12.8, 12.9], "r²SCAN+rVV10": [-0.74, 0.11, 13.0, 13.1, 13.1], "optB88-vdW": [-0.61, 0.23, 11.9, 12.2, 12.3], "RPBE": [-0.49, 0.33, 10.8, 11.3, 11.6], "bonds_at_the_saddle": "C–H 1.42 Å", "log10_prefactor": 14.2}, {"step": "CH3C(C)C(CH2)CH2* → CH3C(C)C(CH)CH2* + H*", "rev-vdW-DF2": [0.21, 1.02, 3.3, 5.0, 6.2], "r²SCAN+rVV10": [0.15, 1.09, 2.6, 4.4, 5.7], "optB88-vdW": [0.42, 1.1, 2.5, 4.4, 5.7], "RPBE": [0.33, 1.04, 3.1, 4.8, 6.1], "bonds_at_the_saddle": "C–H 1.64 Å", "log10_prefactor": 14.0}, {"step": "CH3C(C)C(CH)CH2* → CH3C(C)C(C)CH2* + H*", "rev-vdW-DF2": [-0.82, 0.01, 13.0, 13.1, 13.1], "r²SCAN+rVV10": [-0.87, 0.01, 13.0, 13.1, 13.1], "optB88-vdW": [-0.86, 0.01, 13.0, 13.1, 13.1], "RPBE": [-0.84, 0.01, 13.0, 13.1, 13.1], "bonds_at_the_saddle": "C–H 1.41 Å", "log10_prefactor": 13.1}, {"step": "CH3C(C)C(C)CH2* → CH2C(C)C(C)CH2* + H*", "rev-vdW-DF2": [-0.15, 0.79, 5.8, 7.1, 7.9], "r²SCAN+rVV10": [-0.23, 0.79, 5.7, 7.0, 7.8], "optB88-vdW": [-0.09, 0.86, 5.0, 6.4, 7.3], "RPBE": [0.11, 1.03, 3.3, 4.9, 6.1], "bonds_at_the_saddle": "C–H 1.55 Å", "log10_prefactor": 14.0}, {"step": "CH2C(C)C(C)CH2* → 2 CH2CC*", "rev-vdW-DF2": [-0.51, 0.89, 4.3, 5.9, 7.0], "r²SCAN+rVV10": [-0.59, 0.98, 3.3, 5.1, 6.4], "optB88-vdW": [-0.54, 0.87, 4.5, 6.1, 7.2], "RPBE": [-0.68, 0.81, 5.1, 6.6, 7.6], "bonds_at_the_saddle": "C–C 1.98 Å", "log10_prefactor": 13.7}, {"step": "CH2CC* → CHCC* + H*", "times": "2", "rev-vdW-DF2": [0.16, 0.85, 5.6, 7.0, 8.0], "r²SCAN+rVV10": [0.1, 0.86, 5.6, 7.0, 8.0], "optB88-vdW": [0.21, 0.94, 4.7, 6.3, 7.4], "RPBE": [0.24, 0.93, 4.9, 6.4, 7.5], "bonds_at_the_saddle": "C–H 1.56 Å", "log10_prefactor": 14.5}, {"step": "CHCC* → C2* + CH*", "times": "2", "rev-vdW-DF2": [-0.59, 1.07, 2.0, 3.9, 5.2], "r²SCAN+rVV10": [-0.72, 1.1, 1.6, 3.6, 5.0], "optB88-vdW": [-0.48, 1.13, 1.3, 3.3, 4.8], "RPBE": [-0.44, 1.18, 0.7, 2.9, 4.4], "bonds_at_the_saddle": "C–C 2.01 Å", "log10_prefactor": 13.3}, {"step": "RuO* → Ru(s) + O*, as at a kink, with no saddle by assumption", "reaction_energy_eV": {"rev-vdW-DF2": -0.44, "r²SCAN+rVV10": -0.44, "optB88-vdW": -0.43, "RPBE": -0.41}}, {"step": "CH* → C* + H*", "times": "2", "rev-vdW-DF2": [-0.01, 0.87, 5.1, 6.5, 7.5], "r²SCAN+rVV10": [-0.07, 0.88, 5.0, 6.5, 7.5], "optB88-vdW": [0.03, 0.93, 4.4, 6.0, 7.1], "RPBE": [0.01, 0.92, 4.6, 6.1, 7.2], "bonds_at_the_saddle": "C–H 1.57 Å", "log10_prefactor": 14.2}, {"step": "C* + O* → CO*", "times": "2", "rev-vdW-DF2": [0.33, 1.22, -0.2, 2.0, 3.6], "r²SCAN+rVV10": [0.4, 1.34, -1.5, 1.0, 2.7], "optB88-vdW": [0.28, 1.19, 0.2, 2.4, 3.9], "RPBE": [0.35, 1.28, -0.9, 1.5, 3.2], "bonds_at_the_saddle": "C–O 1.93 Å", "log10_prefactor": 12.8}, {"step": "CO* + O* → CO2*", "times": "5", "rev-vdW-DF2": [0.99, 1.53, -3.2, -0.3, 1.6], "r²SCAN+rVV10": [1.0, 1.62, -4.2, -1.2, 0.9], "optB88-vdW": [0.97, 1.52, -3.1, -0.3, 1.7], "RPBE": [0.99, 1.55, -3.4, -0.5, 1.5], "bonds_at_the_saddle": "O–C 1.83 Å", "log10_prefactor": 13.1}, {"step": "CO2* → CO2(g)", "times": "5", "rev-vdW-DF2": [1.19, 1.19, 3.8, 6.0, 7.5], "r²SCAN+rVV10": [1.48, 1.48, 0.7, 3.4, 5.3], "optB88-vdW": [1.13, 1.13, 4.4, 6.5, 7.9], "RPBE": [13.0, 13.1, 13.1], "log10_prefactor": 16.4}, {"step": "2 H* → H2*, with no saddle by assumption", "times": "5", "note": "Many starts of H2* fell apart as they relaxed on the learned potential PET-MAD, so the simulation lets it split and rejoin with no saddle, beside any path that has one. DFT didn't test that.", "reaction_energy_eV": {"rev-vdW-DF2": 0.68, "r²SCAN+rVV10": 0.75, "optB88-vdW": 0.67, "RPBE": 0.64}}, {"step": "H2* → H2(g)", "times": "5", "rev-vdW-DF2": [0.61, 0.61, 7.9, 9.0, 9.7], "r²SCAN+rVV10": [0.76, 0.76, 6.3, 7.6, 8.5], "optB88-vdW": [0.55, 0.55, 8.5, 9.5, 10.1], "RPBE": [0.41, 0.41, 10.0, 10.7, 11.1], "log10_prefactor": 14.3}]}, {"dose": "O3", "sum": "5 O3(g) + 2 C2* → 4 CO2(g) + 7 O*", "steps": [{"step": "O3(g) → O3*", "times": "5", "rev-vdW-DF2": [-4.0, 0.0, 5.1, 5.0, 5.0], "r²SCAN+rVV10": [-4.37, 0.0, 5.1, 5.0, 5.0], "optB88-vdW": [-4.08, 0.0, 5.1, 5.0, 5.0], "RPBE": [-3.33, 0.0, 5.1, 5.0, 5.0]}, {"step": "O3* → O2* + O*, with no saddle by assumption", "times": "5", "note": "Many starts of O3* fell apart as they relaxed on the learned potential PET-MAD, so the simulation lets it split and rejoin with no saddle, beside any path that has one. DFT didn't test that.", "reaction_energy_eV": {"rev-vdW-DF2": -3.34, "r²SCAN+rVV10": -3.54, "optB88-vdW": -3.36, "RPBE": -3.2}}, {"step": "O2* → 2 O*, with no saddle by assumption", "times": "5", "note": "Many starts of O2* fell apart as they relaxed on the learned potential PET-MAD, so the simulation lets it split and rejoin with no saddle, beside any path that has one. DFT didn't test that.", "reaction_energy_eV": {"rev-vdW-DF2": -3.57, "r²SCAN+rVV10": -3.83, "optB88-vdW": -3.57, "RPBE": -3.41}}, {"step": "C2* + O* → CCO*", "times": "2", "rev-vdW-DF2": [0.94, 2.08, -9.1, -5.3, -2.5], "r²SCAN+rVV10": [1.05, 2.27, -11.1, -6.9, -3.9], "optB88-vdW": [0.93, 2.06, -9.0, -5.1, -2.4], "RPBE": [0.85, 2.01, -8.4, -4.7, -2.0], "bonds_at_the_saddle": "C–O 1.93 Å", "log10_prefactor": 13.0}, {"step": "CCO* → CO* + C*", "times": "2", "rev-vdW-DF2": [-0.47, 0.57, 8.2, 9.2, 9.9], "r²SCAN+rVV10": [-0.55, 0.64, 7.4, 8.6, 9.4], "optB88-vdW": [-0.4, 0.54, 8.5, 9.5, 10.2], "RPBE": [-0.33, 0.44, 9.6, 10.4, 10.9], "bonds_at_the_saddle": "C–C 1.89 Å", "log10_prefactor": 14.2}, {"step": "C* + O* → CO*", "times": "2", "values": "as above"}, {"step": "CO* + O* → CO2*", "times": "4", "values": "as above"}, {"step": "CO2* → CO2(g)", "times": "4", "values": "as above"}]}]}, "competing_reactions": {"fastest_steps_of_each_reactant_and_ligand": {"Ru(dmbd)(CO)3*": [{"step": "Ru(dmbd)(CO)3* → Ru(dmbd)(CO)2* + CO*", "values": "as above"}, {"step": "Ru(dmbd)(CO)3* → Ru(CH3C(CH2)C(CH2)CH2)(CO)3* + H*", "rev-vdW-DF2": [-0.22, 0.42, 9.3, 9.9, 10.3], "r²SCAN+rVV10": [-0.27, 0.39, 9.6, 10.1, 10.4], "optB88-vdW": [-0.06, 0.55, 7.9, 8.7, 9.2], "RPBE": [0.64, 6.9, 7.9, 8.6], "bonds_at_the_saddle": "C–H 1.47 Å", "log10_prefactor": 13.5}, {"step": "Ru(dmbd)(CO)3* → Ru(CH3C(CH)C(CH2)CH3)(CO)3* + H*", "rev-vdW-DF2": [-0.71, 0.59, 8.2, 9.1, 9.8], "r²SCAN+rVV10": [-0.71, 0.62, 8.0, 8.9, 9.6], "optB88-vdW": [-0.64, 0.63, 7.9, 8.8, 9.5], "RPBE": [-0.88, 0.6, 8.2, 9.1, 9.7], "bonds_at_the_saddle": "C–H 1.69 Å", "log10_prefactor": 14.4}, {"step": "Ru(dmbd)(CO)3* → Ru(dmbd)(CO)3(g)", "rev-vdW-DF2": [4.85, 4.85, -32.1, -23.0, -16.7], "r²SCAN+rVV10": [5.6, 5.6, -40.0, -29.6, -22.3], "optB88-vdW": [4.67, 4.67, -30.2, -21.5, -15.4], "RPBE": [1.89, 1.89, -0.5, 3.0, 5.5], "log10_prefactor": 19.6}], "O3*": [{"step": "O3* → O2* + O*, with no saddle by assumption", "values": "as above"}, {"step": "O3* → O2* + O*", "note": "Its lowest proposed path had no saddle. Any further barrier is the height of a pose on that path over the lowest one. In DFT further bonds parted beyond its top.", "rev-vdW-DF2": [-3.34, 10.1, 10.5, 10.7], "r²SCAN+rVV10": [-3.54, 10.0, 10.4, 10.7], "optB88-vdW": [-3.36, 0.18, 10.1, 10.5, 10.7], "RPBE": [-3.2, 0.33, 8.5, 9.2, 9.6], "log10_prefactor": 12.1}, {"step": "O3* → O3(g)", "rev-vdW-DF2": [4.0, 4.0, -26.2, -18.9, -13.8], "r²SCAN+rVV10": [4.37, 4.37, -30.1, -22.1, -16.5], "optB88-vdW": [4.08, 4.08, -27.0, -19.5, -14.3], "RPBE": [3.33, 3.33, -19.0, -13.0, -8.7], "log10_prefactor": 16.3}], "dmbd*": [{"step": "dmbd* → CH3C(CH2)C(CH2)CH2* + H*", "values": "as above"}, {"step": "dmbd* → CH3C(CH)C(CH2)CH3* + H*", "rev-vdW-DF2": [0.17, 0.86, 5.5, 6.8, 7.8], "r²SCAN+rVV10": [0.1, 0.91, 4.9, 6.4, 7.4], "optB88-vdW": [0.36, 0.9, 5.0, 6.4, 7.5], "RPBE": [0.52, 0.88, 5.3, 6.7, 7.7], "bonds_at_the_saddle": "C–H 1.75 Å", "log10_prefactor": 14.4}, {"step": "dmbd* + O* → CH3C(CH)C(CH2)CH3* + OH*", "rev-vdW-DF2": [0.56, 1.76, -4.1, -1.2, 0.8], "r²SCAN+rVV10": [0.53, 1.86, -5.2, -2.1, 0.0], "optB88-vdW": [0.73, 1.95, -6.1, -2.9, -0.6], "RPBE": [0.86, 2.14, -8.2, -4.6, -2.1], "bonds_at_the_saddle": "C–H 1.43 Å, H–O 1.23 Å", "log10_prefactor": 14.2}, {"step": "dmbd* → dmbd(g)", "rev-vdW-DF2": [3.17, 3.17, -15.5, -9.7, -5.7], "r²SCAN+rVV10": [3.59, 3.59, -20.0, -13.4, -8.8], "optB88-vdW": [3.1, 3.1, -14.8, -9.1, -5.1], "RPBE": [1.66, 1.66, 0.5, 3.5, 5.6], "log10_prefactor": 18.2}], "CO*": [{"step": "CO* → C* + O*", "rev-vdW-DF2": [-0.33, 0.89, 3.5, 5.1, 6.2], "r²SCAN+rVV10": [-0.4, 0.94, 3.0, 4.7, 5.9], "optB88-vdW": [-0.28, 0.9, 3.3, 5.0, 6.1], "RPBE": [-0.35, 0.93, 3.1, 4.8, 6.0], "bonds_at_the_saddle": "C–O 1.93 Å", "log10_prefactor": 13.0}, {"step": "CO* → CO(g)", "rev-vdW-DF2": [2.17, 2.17, -6.0, -2.1, 0.7], "r²SCAN+rVV10": [2.4, 2.4, -8.5, -4.1, -1.1], "optB88-vdW": [2.03, 2.03, -4.6, -0.9, 1.7], "RPBE": [1.42, 1.42, 2.0, 4.5, 6.3], "log10_prefactor": 17.0}]}, "the_precursor_alone": {"about": "One dose and purge of the precursor on the clean face at 400 °C, in rev-vdW-DF2's simulation.", "gases_given_off_less_taken_up_per_nm2": {"H2(g)": 15, "CO(g)": 9.8, "Ru(dmbd)(CO)3(g)": -3.3, "dmbd(g)": 0.33, "CO2(g)": 0.026}, "left_on_each_nm2": {"C2*": 8.9}, "one_of_its_routes": "Ru(dmbd)(CO)3(g) → Ru(s) + 3 CO(g) + 5 H2(g) + 3 C2*", "steps": [{"step": "Ru(dmbd)(CO)3(g) → Ru(dmbd)(CO)3*", "values": "as above"}, {"step": "Ru(dmbd)(CO)3* → Ru(dmbd)(CO)2* + CO*", "values": "as above"}, {"step": "Ru(dmbd)(CO)2* → Ru(dmbd)(CO)* + CO*", "values": "as above"}, {"step": "Ru(dmbd)(CO)* → Ru(dmbd)* + CO*", "values": "as above"}, {"step": "Ru(dmbd)* → Ru(CH3C(CH2)C(CH2)CH2)* + H*", "rev-vdW-DF2": [-0.6, 0.38, 10.0, 10.5, 10.9], "r²SCAN+rVV10": [-0.65, 0.41, 9.7, 10.3, 10.7], "optB88-vdW": [-0.56, 0.49, 8.9, 9.6, 10.1], "RPBE": [-0.5, 0.44, 9.4, 10.0, 10.5], "bonds_at_the_saddle": "C–H 1.57 Å", "log10_prefactor": 13.9}, {"step": "Ru(CH3C(CH2)C(CH2)CH2)* → Ru* + CH3C(CH2)C(CH2)CH2*", "rev-vdW-DF2": [0.2, 0.78, 5.5, 6.9, 7.9], "r²SCAN+rVV10": [0.2, 0.82, 5.1, 6.6, 7.6], "optB88-vdW": [0.23, 0.85, 4.8, 6.3, 7.4], "RPBE": [0.23, 0.9, 4.3, 5.9, 7.0], "bonds_at_the_saddle": "Ru–C 3.06 Å", "log10_prefactor": 13.8}, {"step": "CH3C(CH2)C(CH2)CH2* → CH3C(CH)C(CH2)CH2* + H*", "values": "as above"}, {"step": "CH3C(CH)C(CH2)CH2* → CH3C(C)C(CH2)CH2* + H*", "values": "as above"}, {"step": "CH3C(C)C(CH2)CH2* → CH3C(C)C(CH)CH2* + H*", "values": "as above"}, {"step": "CH3C(C)C(CH)CH2* → CH3C(C)C(C)CH2* + H*", "values": "as above"}, {"step": "CH3C(C)C(C)CH2* → CH2C(C)C(C)CH2* + H*", "values": "as above"}, {"step": "CH2C(C)C(C)CH2* → 2 CH2CC*", "values": "as above"}, {"step": "CH2CC* → CHCC* + H*", "times": "2", "values": "as above"}, {"step": "CHCC* → C2* + CH*", "times": "2", "values": "as above"}, {"step": "CO* → CO(g)", "times": "3", "values": "as above"}, {"step": "CH* → C* + H*", "times": "2", "values": "as above"}, {"step": "2 C* → C2*", "rev-vdW-DF2": [-0.15, 1.61, -4.4, -1.4, 0.7], "r²SCAN+rVV10": [-0.09, 1.7, -5.4, -2.3, 0.0], "optB88-vdW": [-0.25, 1.46, -2.9, -0.1, 1.8], "RPBE": [-0.17, 1.54, -3.7, -0.8, 1.2], "bonds_at_the_saddle": "C–C 2.25 Å", "log10_prefactor": 12.7}, {"step": "2 H* → H2*, with no saddle by assumption", "times": "5", "values": "as above"}, {"step": "H2* → H2(g)", "times": "5", "values": "as above"}, {"step": "Ru* → Ru(s)", "reaction_energy_eV": {"rev-vdW-DF2": -0.42, "r²SCAN+rVV10": -0.42, "optB88-vdW": -0.39, "RPBE": -0.36}}]}, "by_thermodynamics": {"about": "Each reactant's most favourable overall reaction by itself or with the film, whatever its rate, among the calculated solids and this network's gases, by rev-vdW-DF2's free energy at 300 °C.", "Ru(dmbd)(CO)3": {"reaction": "Ru(dmbd)(CO)3(g) → Ru(s) + 5 C(s) + 3/2 CO2(g) + 5/2 CH4(g)", "electronic energy, and free energy at 200, 300 and 400 °C with each gas at 1 bar, in eV": {"rev-vdW-DF2": [-3.3, -4.96, -5.27, -5.58], "r²SCAN+rVV10": [-3.36, -5.02, -5.33, -5.63], "optB88-vdW": [-3.24, -4.9, -5.21, -5.51], "RPBE": [-2.76, -4.42, -4.73, -5.03]}, "agreement": "The functionals agree on the sign at 300 °C, where they differ by up to 0.60 eV, or 12% of its mean size."}, "O3": {"reaction": "3/2 Ru(s) + O3(g) → 3/2 RuO2(s)", "electronic energy, and free energy at 200, 300 and 400 °C with each gas at 1 bar, in eV": {"rev-vdW-DF2": [-6.59, -5.51, -5.3, -5.09], "r²SCAN+rVV10": [-7.4, -6.32, -6.11, -5.9], "optB88-vdW": [-7.05, -5.96, -5.75, -5.54], "RPBE": [-5.23, -4.15, -3.94, -3.73]}, "agreement": "The functionals agree on the sign at 300 °C, where they differ by up to 2.17 eV, or 41% of its mean size."}}, "decomposition_in_the_gas": {"method": "Single points in Gaussian bases in our DFT code, on PBE0-D3(BJ) structures, for the single steps that a search with the learned potential OrbMol-v2 found likeliest. Saddles have transition-state theory's rates, and bonds that break without one a ceiling, from rejoining at every collision. The rates are for 10 Pa of the vapour in 100 Pa of N2, and are forward ones alone, so less is lost where the products rejoin. Surfaces, chains and routes of several steps aren't counted, and can be far faster. Against 5 measured rates of silanes' and aluminium alkyls' eliminations at high pressure, the rates were off by a mean factor of 18.1 in ωB97M-V, 19.8 in PBE0-D3(BJ) and 86.0 in r²SCAN-D4. As free-energy barriers, in ωB97M-V, 8 differences between them of over 0.2 eV (0.68 on average) were 29% off, and 100% had the right sign. So ωB97M-V missed our pass mark (tenfold, with differences under 50% off and 85% right in sign). No transition metal's rate was checked, nor the slowing at low pressure. These rates aren't in the simulation.", "Ru(dmbd)(CO)3": {"fastest_at_400_°C": "Ru(dmbd)(CO)3 → Ru(dmbd)(CO)2 + CO", "log10 of a ceiling on the calculated channels' forward rate per second at 200, 300 and 400 °C": {"ωB97M-V": [0.7, 3.8, 5.8], "PBE0-D3(BJ)": [-1.4, 2.1, 4.5], "r²SCAN-D4": [-1.9, 1.7, 4.2], "ωB97M(2)": [-1.0, 2.4, 4.8], "CCSD(T)": [0.2, 3.4, 5.5]}}, "O3": {"fastest_at_400_°C": "O3 → O2 + O", "log10 of a ceiling on the calculated channels' forward rate per second at 200, 300 and 400 °C": {"ωB97M-V": [0.5, 1.8, 2.7], "PBE0-D3(BJ)": [0.5, 1.8, 2.7], "r²SCAN-D4": [-1.4, 0.2, 1.4], "ωB97M(2)": [0.3, 1.6, 2.5], "CCSD(T)": [-1.6, 0.1, 1.3]}}}}, "simulated_growth": {"about": "Simulated every 25 °C. Growth is the metal's atoms a nm² in the last cycle, and counts from 0.15. It's unlimited, as in chemical vapour deposition, if it's over 30 or if a dose of the precursor by itself still deposits over a quarter as much after 200 to 1,900 s of it, on the shared steps, which lack any traps or routes that this cycle's add. That deposit may then still be changing, by tenfold or more. What one reactant deposits otherwise is named at about that share, and etching is a net loss of the metal. Such rates assume an endless supply of gas. Self-limited growth needn't be saturated, since the cycle may clear the residues that stop a reactant by itself. A window is where growth is self-limited, the metal's share of the deposit is within 9 at.% of the film's, the precursor doesn't go on depositing with its residues, and no foreign solid is named. One is named only if it's favoured at the end of every dose (in unlimited growth, of the precursor's), among the elements and the incomplete set of compounds, nearly all binary, that were calculated. The face also has to hold over one atom a nm² of each of its foreign elements, even if only in whole ligands, so a solid may be favoured within a window too. Of several, the one that gains most for each of its atoms is named, though another may be more stable. Where the cycles swing, and no solid passes that test in all of them, one that passes it in over half of them is named. All four functionals put every checked deposition from a halide, a carbonyl or RuO4 too far uphill, by about half of its enthalpy's mean size, so a lack of growth, or etching, may be false even where they agree.", "doubt": "In the model all sites are alike, and each fragment and top has the best place that was found, so on this face every site can act as the step's edge, and the terraces have no paths of their own. As the precursor lands, a ligand already lets go of much of its hold on the metal, so its binding includes that, and its first barriers aren't those of the whole molecule. Whether a search finds such a form is partly chance, and can make similar precursors' binding differ by over 2 eV. The precursor's carbon has no sink in the model's main runs, so any that stays shuts the face, and limits the growth by assumption. A lack of deposition by the precursor alone, or a window's upper end, is therefore no sign that it's stable. In the other limit, if its carbon can also become graphite with no barrier, which may be too easy, the precursor alone first goes on depositing at 200 °C in rev-vdW-DF2. Only bare C atoms and chains become graphite, so any other fragments can jam the face, and delay that by over 100 K. RuO2 or RuO3 leaves as fast as its vapour pressure in the model allows at 550 to 650 °C in rev-vdW-DF2; 600 to 650 °C in r²SCAN+rVV10; 525 to 650 °C in optB88-vdW; 400 to 600 °C in RPBE. That rate is an upper bound, and the pressure can be several powers of ten off, so any etching, onset or end of growth there is unsure. Growth counts as self-limited at 275 °C in RPBE, though it's unlimited at a lower temperature. Only thresholds tell the two apart, so it may still rise in step with the dose. At 175 °C in rev-vdW-DF2; 200 °C in r²SCAN+rVV10; 175 °C in optB88-vdW the cycles don't settle, but swing, and their mean is given. Such swings need the model's uniform layer, and may not be real. Up to 400 °C the film is etched as RuO4 in only some functionals (300 to 400 °C in RPBE), so that may be their error. Near or below the simulated amounts of O*, DFT's layers rebuild the face or react, so their saturation is unsure, and a real face may go on reacting. Whether rev-vdW-DF2 has a window rests on which adsorbates are assumed to crowd each other.", "rev-vdW-DF2": {"outcomes": {"50 to 75 °C": "no growth of Ru, with solid RuO2 favoured", "100 °C": "self-limited growth", "125 to 150 °C": "no growth of Ru, with solid RuO2 favoured", "175 °C": "self-limited growth, with solid RuO2 favoured", "200 to 475 °C": "self-limited growth", "500 to 650 °C": "etching"}, "°C": [100, 150, 200, 250, 300, 350, 400], "Ru in a cycle": [2.5, 0.0057, 7.7, 3.9, 4.9, 4.5, 4.4], "Ru from the precursor alone, with no sink for its carbon": [0, 0, 0, 0, 0, 0, 0], "Ru from the precursor alone, if its residues can form solids, and its carbon graphite, with no barrier": [0, 0, 1.8, 4.0, 19, 190, 1700], "where_the_layer_swings_from_cycle_to_cycle_so_that_the_last_ones'_mean_is_given": "175 °C", "C left in broken ligands by its first dose": [18, 18, 18, 18, 18, 18, 18], "at_75_°C_where_the_cycles_give_no_growth": {"left_on_each_nm2": {"O*": 18, "CHCC*": 4.5, "RuO(dmbd)*": 0.42}, "most_limiting_step": "None was found within a few cycles, but making CHCC* → C2* + CH* ten times faster both ways helps later. Over the last 20 of 200 more cycles the mean growth is 6.4e-06 with that haste, and 1.1e-06 without. No other step was followed so long."}}, "r²SCAN+rVV10": {"outcomes": {"50 to 175 °C": "no growth of Ru, with solid RuO2 favoured", "200 °C": "self-limited growth, with solid RuO2 favoured", "225 to 525 °C": "self-limited growth", "550 to 650 °C": "etching"}, "°C": [100, 150, 200, 250, 300, 350, 400], "Ru in a cycle": [0, 0, 2.1, 5.0, 4.1, 4.3, 4.2], "Ru from the precursor alone, with no sink for its carbon": [0, 0, 0, 0, 0, 0, 0], "Ru from the precursor alone, if its residues can form solids, and its carbon graphite, with no barrier": [0, 0, 0.012, 4.7, 7.0, 30, 240], "where_the_layer_swings_from_cycle_to_cycle_so_that_the_last_ones'_mean_is_given": "200 °C", "C left in broken ligands by its first dose": [9.9, 18, 18, 18, 18, 18, 18], "at_175_°C_where_the_cycles_give_no_growth": {"left_on_each_nm2": {"O*": 17, "CHCC*": 5.8}}}, "optB88-vdW": {"outcomes": {"50 to 100 °C": "no growth of Ru, with solid RuO2 favoured", "125 °C": "self-limited growth", "150 °C": "no growth of Ru, with solid RuO2 favoured", "175 °C": "self-limited growth, with solid RuO2 favoured", "200 to 500 °C": "self-limited growth", "525 to 650 °C": "etching"}, "°C": [100, 150, 200, 250, 300, 350, 400], "Ru in a cycle": [0, 0, 9.0, 9.9, 17, 10, 5.5], "Ru from the precursor alone, with no sink for its carbon": [0, 0, 0, 0, 0, 0, 0], "Ru from the precursor alone, if its residues can form solids, and its carbon graphite, with no barrier": [0, 0, 2.0, 4.2, 17, 170, 1500], "where_the_layer_swings_from_cycle_to_cycle_so_that_the_last_ones'_mean_is_given": "175 °C", "C left in broken ligands by its first dose": [11, 18, 17, 17, 18, 18, 18], "at_100_°C_where_the_cycles_give_no_growth": {"left_on_each_nm2": {"O*": 18, "CHCC*": 3.5, "RuO(dmbd)*": 0.72}, "most_limiting_step": "CHCC* → C2* + CH*, in the dose and purge of O3. Its barrier on the bare face is 1.13 eV. Made ten times faster both ways, it raises the growth a few cycles later from 5.6e-06 to 9.4e-06, the most of 25 tried that pile up no residue. Over the last 20 of 200 more cycles the mean growth is 5.5e-05 with that haste, and 5.2e-06 without."}}, "RPBE": {"outcomes": {"50 to 100 °C": "no growth of Ru, with solid RuO2 favoured", "125 to 250 °C": "unlimited growth", "275 °C": "self-limited growth", "300 to 650 °C": "etching"}, "°C": [100, 150, 200, 250, 300, 350, 400], "Ru in a cycle": [0, 280, 160, 78, -150, -2800, -22000], "Ru from the precursor alone, with no sink for its carbon": [0, 0, 0, 0, 0, 0, 0], "Ru from the precursor alone, if its residues can form solids, and its carbon graphite, with no barrier": [0, 0, 3.1, 7.4, 66, 980, 3900], "earlier_cycles_that_did_grow_where_the_last_doesn't,_if_ten_or_more": {"75 °C": 15}, "C left in broken ligands by its first dose": [14, 17, 17, 17, 17, 16, 13], "at_100_°C_where_the_cycles_give_no_growth": {"left_on_each_nm2": {"O*": 13, "CHCC*": 4.4, "RuO(dmbd)*": 0.43}}}, "rev-vdW-DF2, if every adsorbate crowds every other": {"50 to 100 °C": "no growth of Ru, with solid RuO2 favoured", "125 to 150 °C": "no growth of Ru, with solid C favoured", "175 to 400 °C": "no growth of Ru, with solid RuO2 favoured", "425 to 450 °C": "etching, with solid RuO2 favoured", "475 to 650 °C": "etching"}}, "one_simulated_cycle": {"about": "Cycle 3 of rev-vdW-DF2's simulation at 300 °C, on each nm². Only the largest amounts are given.", "doses": [{"dose": "Ru(dmbd)(CO)3", "gases_given_off_less_taken_up": {"H2(g)": 21, "CO(g)": 16, "CO2(g)": 6.5, "Ru(dmbd)(CO)3(g)": -4.9, "dmbd(g)": 0.64, "H2O(g)": 0.42}, "left_after_its_purge": {"C2*": 8.8, "O*": 0.24}}, {"dose": "O3", "gases_given_off_less_taken_up": {"O2(g)": 24000000, "O3(g)": -16000000, "CO2(g)": 18}, "left_after_its_purge": {"O*": 15}}]}, "simulated_window_up_to_400_°C": {"rev-vdW-DF2": "100 and 200 to 400 °C", "r²SCAN+rVV10": "225 to 400 °C", "optB88-vdW": "125 and 200 to 400 °C", "RPBE": "275 °C", "agreement": "All have one, and share 275 °C.", "rev-vdW-DF2, if every adsorbate crowds every other": "none", "what the precursor's own deposition leaves of each window if its carbon can also become graphite with no barrier": {"rev-vdW-DF2": "100 and 200 °C", "r²SCAN+rVV10": "225 °C", "optB88-vdW": "125 and 200 °C", "RPBE": "none"}, "caveat": "Within rev-vdW-DF2's window, a long dose of the precursor by itself favours solid C. It might go on decomposing on that solid, which the model can't show, so a real window may end far lower.", "solids_within_a_cycle": "At 300 °C rev-vdW-DF2 favours solid C after Ru(dmbd)(CO)3, by 0.77 eV an atom; and RuO2 after O3, by 0.68 eV an atom. The model keeps such atoms on top, for another dose to remove, so a real film may be less pure, or that solid.", "self-limited growth, without the window's other conditions": {"rev-vdW-DF2": "100 and 175 to 400 °C", "r²SCAN+rVV10": "200 to 400 °C", "optB88-vdW": "125 and 175 to 400 °C", "RPBE": "275 °C"}}}